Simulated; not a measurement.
{"series": "Ions by the loss of Me from MMe(nPr), in the gas", "what_changes": "the central atom, M", "about": "These values are gathered from the members' own records, and the series may have further members that aren't given here. A pair of members is compared in the methods that have both. The methods disagree on it if two put it in opposite orders, each by more than any stated margin, and it's otherwise too close to tell if one is within that margin. Signs are counted likewise. A percentage is null where the mean size is within the margin. Agreement between methods doesn't show that they're right.", "quantities": [{"quantity": "the threshold at 0 K of dissociative attachment, with the electron on what is lost, in eV", "methods_and_checks": ["A threshold is the least energy that an electron has to bring for the parts at rest, with no barrier or resonance calculated, and a negative one means that the step gives out energy. Single points in PySCF, in a triple-zeta basis with diffuse functions (quadruple zeta for CCSD(T)), on ωB97X-D3(BJ) structures, with a shared spin–orbit shift and, unless the value is vertical, zero-point energy. A member may never have been made. Each ion has the lowest form that any start reached. Other isomers weren't searched for, and may lie lower. Thresholds of attachment aren't checked against measurements."], "members": [{"member": "e⁻ + ZnMe(nPr) → Zn(nPr) + CH3⁻", "ωB97M-V": 3.05, "PBE0-D3(BJ)": 3.04, "r²SCAN-D4": 2.99, "B2GP-PLYP-D3(BJ)": 3.04, "CCSD(T)": 3.09}, {"member": "e⁻ + AlMe(nPr) → Al(nPr) + CH3⁻", "ωB97M-V": 1.76, "PBE0-D3(BJ)": 2.09, "r²SCAN-D4": 2.18, "B2GP-PLYP-D3(BJ)": 1.93, "CCSD(T)": 1.81}, {"member": "e⁻ + GaMe(nPr) → Ga(nPr) + CH3⁻", "ωB97M-V": 1.38, "PBE0-D3(BJ)": 1.58, "r²SCAN-D4": 1.62, "B2GP-PLYP-D3(BJ)": 1.47, "CCSD(T)": 1.37}, {"member": "e⁻ + InMe(nPr) → In(nPr) + CH3⁻", "ωB97M-V": 1.13, "PBE0-D3(BJ)": 1.25, "r²SCAN-D4": 1.28, "B2GP-PLYP-D3(BJ)": 1.1, "CCSD(T)": 1.05}], "agreement": {"margin": 0.05, "all methods": {"on_each_member's_sign": {"agree": 4, "disagree": 0}, "on_each_pair's_order": {"agree": 6, "disagree": 0}}, "PBE0-D3(BJ) against ωB97M-V": {"on_each_member's_sign": {"agree": 4, "disagree": 0}, "on_each_pair's_order": {"agree": 6, "disagree": 0}, "mean_difference": 0.16, "mean_absolute_difference_as_percent_of_the_mean_size": 9.0, "mean_absolute_difference_in_changes_between_members_as_percent_of_their_mean_size": 17.9}, "r²SCAN-D4 against ωB97M-V": {"on_each_member's_sign": {"agree": 4, "disagree": 0}, "on_each_pair's_order": {"agree": 6, "disagree": 0}, "mean_difference": 0.188, "mean_absolute_difference_as_percent_of_the_mean_size": 11.9, "mean_absolute_difference_in_changes_between_members_as_percent_of_their_mean_size": 24.9}, "B2GP-PLYP-D3(BJ) against ωB97M-V": {"on_each_member's_sign": {"agree": 4, "disagree": 0}, "on_each_pair's_order": {"agree": 6, "disagree": 0}, "mean_difference": 0.055, "mean_absolute_difference_as_percent_of_the_mean_size": 4.1, "mean_absolute_difference_in_changes_between_members_as_percent_of_their_mean_size": 11.4}, "CCSD(T) against ωB97M-V": {"on_each_member's_sign": {"agree": 4, "disagree": 0}, "on_each_pair's_order": {"agree": 6, "disagree": 0}, "mean_difference": 0.0, "mean_absolute_difference_as_percent_of_the_mean_size": 2.5, "mean_absolute_difference_in_changes_between_members_as_percent_of_their_mean_size": 7.2}}}, {"quantity": "the threshold at 0 K of dissociative ionisation, in eV", "methods_and_checks": ["A threshold is the least energy that an electron has to bring for the parts at rest, with no barrier or resonance calculated, and a negative one means that the step gives out energy. Single points in PySCF, in a triple-zeta basis with diffuse functions (quadruple zeta for CCSD(T)), on ωB97X-D3(BJ) structures, with a shared spin–orbit shift and, unless the value is vertical, zero-point energy. A member may never have been made. Each ion has the lowest form that any start reached. Other isomers weren't searched for, and may lie lower. The check that follows covers only the members that are marked as within it. On 16 measured thresholds of dissociative ionisation (of halomethanes, three hydrides and three carbonyls), ωB97M-V is off by a mean of 0.25 eV (2.1%), which passes the limit of 3% that was set beforehand, as do its trends."], "members": [{"member": "e⁻ + ZnMe(nPr) → Zn(nPr)⁺ + CH3 + 2 e⁻", "ωB97M-V": 9.96, "PBE0-D3(BJ)": 9.81, "r²SCAN-D4": 9.8, "B2GP-PLYP-D3(BJ)": 9.8, "CCSD(T)": 9.98}, {"member": "e⁻ + AlMe(nPr) → Al(nPr)⁺ + CH3 + 2 e⁻", "ωB97M-V": 9.1, "PBE0-D3(BJ)": 9.18, "r²SCAN-D4": 9.14, "B2GP-PLYP-D3(BJ)": 9.14, "CCSD(T)": 9.31}, {"member": "e⁻ + GaMe(nPr) → Ga(nPr)⁺ + CH3 + 2 e⁻", "ωB97M-V": 8.71, "PBE0-D3(BJ)": 8.65, "r²SCAN-D4": 8.63, "B2GP-PLYP-D3(BJ)": 8.66, "CCSD(T)": 8.81}, {"member": "e⁻ + InMe(nPr) → In(nPr)⁺ + CH3 + 2 e⁻", "ωB97M-V": 8.07, "PBE0-D3(BJ)": 7.93, "r²SCAN-D4": 7.85, "B2GP-PLYP-D3(BJ)": 7.86, "CCSD(T)": 8.04}], "agreement": {"margin": 0.05, "all methods": {"on_each_member's_sign": {"agree": 4, "disagree": 0}, "on_each_pair's_order": {"agree": 6, "disagree": 0}}, "PBE0-D3(BJ) against ωB97M-V": {"on_each_member's_sign": {"agree": 4, "disagree": 0}, "on_each_pair's_order": {"agree": 6, "disagree": 0}, "mean_difference": -0.0675, "mean_absolute_difference_as_percent_of_the_mean_size": 1.2, "mean_absolute_difference_in_changes_between_members_as_percent_of_their_mean_size": 12.7}, "r²SCAN-D4 against ωB97M-V": {"on_each_member's_sign": {"agree": 4, "disagree": 0}, "on_each_pair's_order": {"agree": 6, "disagree": 0}, "mean_difference": -0.105, "mean_absolute_difference_as_percent_of_the_mean_size": 1.4, "mean_absolute_difference_in_changes_between_members_as_percent_of_their_mean_size": 14.2}, "B2GP-PLYP-D3(BJ) against ωB97M-V": {"on_each_member's_sign": {"agree": 4, "disagree": 0}, "on_each_pair's_order": {"agree": 6, "disagree": 0}, "mean_difference": -0.095, "mean_absolute_difference_as_percent_of_the_mean_size": 1.3, "mean_absolute_difference_in_changes_between_members_as_percent_of_their_mean_size": 14.2}, "CCSD(T) against ωB97M-V": {"on_each_member's_sign": {"agree": 4, "disagree": 0}, "on_each_pair's_order": {"agree": 6, "disagree": 0}, "mean_difference": 0.075, "mean_absolute_difference_as_percent_of_the_mean_size": 1.0, "mean_absolute_difference_in_changes_between_members_as_percent_of_their_mean_size": 13.2}}}, {"quantity": "the threshold at 0 K of dissociative attachment, with the electron on what remains, in eV", "methods_and_checks": ["A threshold is the least energy that an electron has to bring for the parts at rest, with no barrier or resonance calculated, and a negative one means that the step gives out energy. Single points in PySCF, in a triple-zeta basis with diffuse functions (quadruple zeta for CCSD(T)), on ωB97X-D3(BJ) structures, with a shared spin–orbit shift and, unless the value is vertical, zero-point energy. A member may never have been made. Each ion has the lowest form that any start reached. Other isomers weren't searched for, and may lie lower. Thresholds of attachment aren't checked against measurements."], "members": [{"member": "e⁻ + ZnMe(nPr) → Zn(nPr)⁻ + CH3", "ωB97M-V": 2.28, "PBE0-D3(BJ)": 2.21, "r²SCAN-D4": 2.12, "B2GP-PLYP-D3(BJ)": 2.22, "CCSD(T)": 2.29}, {"member": "e⁻ + InMe(nPr) → In(nPr)⁻ + CH3", "ωB97M-V": 1.02, "PBE0-D3(BJ)": 0.89, "r²SCAN-D4": 0.77, "B2GP-PLYP-D3(BJ)": 0.88, "CCSD(T)": 0.88}], "agreement": {"margin": 0.05, "all methods": {"on_each_member's_sign": {"agree": 2, "disagree": 0}, "on_each_pair's_order": {"agree": 1, "disagree": 0}}, "PBE0-D3(BJ) against ωB97M-V": {"on_each_member's_sign": {"agree": 2, "disagree": 0}, "on_each_pair's_order": {"agree": 1, "disagree": 0}, "mean_difference": -0.1, "mean_absolute_difference_as_percent_of_the_mean_size": 6.1, "mean_absolute_difference_in_changes_between_members_as_percent_of_their_mean_size": 4.8}, "r²SCAN-D4 against ωB97M-V": {"on_each_member's_sign": {"agree": 2, "disagree": 0}, "on_each_pair's_order": {"agree": 1, "disagree": 0}, "mean_difference": -0.205, "mean_absolute_difference_as_percent_of_the_mean_size": 12.4, "mean_absolute_difference_in_changes_between_members_as_percent_of_their_mean_size": 7.1}, "B2GP-PLYP-D3(BJ) against ωB97M-V": {"on_each_member's_sign": {"agree": 2, "disagree": 0}, "on_each_pair's_order": {"agree": 1, "disagree": 0}, "mean_difference": -0.1, "mean_absolute_difference_as_percent_of_the_mean_size": 6.1, "mean_absolute_difference_in_changes_between_members_as_percent_of_their_mean_size": 6.3}, "CCSD(T) against ωB97M-V": {"on_each_member's_sign": {"agree": 2, "disagree": 0}, "on_each_pair's_order": {"agree": 1, "disagree": 0}, "mean_difference": -0.065, "mean_absolute_difference_as_percent_of_the_mean_size": 4.5, "mean_absolute_difference_in_changes_between_members_as_percent_of_their_mean_size": 11.9}}}]}